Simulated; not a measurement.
{"formula": "ScCoNi2Ga4", "space_group": "R-3m", "property": "relaxed structure and formation energy", "method": {"name": "r²SCAN", "program": "dft", "known_error": "On magnetic metals in our tests, it missed measured formation enthalpies by 0.08 eV per atom and volumes by 2% on average. Its competing phases and elements may have used any of our builds. Put on one zero, their energies agreed within 0.13 meV per atom in nine of ten, but about one magnetic run in fifty ended in another state."}, "notes": ["A learned potential took the relaxation's first steps, and DFT finished it. No distortion of lower symmetry was looked for, except any that an order of spins or orbitals brings, so the crystal may be unstable against one.", "The hull is built from a list of measured and predicted phases of these elements, in the same method. Most of those were relaxed by a learned potential and then loosely by DFT, which in a few left the potential's cell as it was.", "In our tests the cohesive energies of 22 transition metals missed by 0.4 eV per atom on average, and a compound carries its elements' errors in proportion.", "The states at the Fermi level are averaged over about 0.1 eV.", "A label such as Ga1 counts that element's sites, in the structure's order.", "Our list of phases has no other structure of this formula, so none was compared.", "r²SCAN puts the magnetic metals Cr, Fe and Co too low in energy beside many of their compounds, so one that has been made can seem unstable, most of all where that element is among its competing phases. In our tests, the formation energies of CoSb, Co₂P, Zr₂Co, HfCo₂, FeGe, FeSi and Cr₃Si lay about 0.1 to 0.2 eV per atom above measured ones, but those of Pt's alloys with Cr or Fe (CrPt₃, FePt, FePt₃ and Fe₃Pt) lay about as far below.", "r²SCAN can give a metal moments that are too large, or that the real one lacks, and can choose the wrong order."], "caution": "Some of these results are doubtful; see the notes after them.", "values": {"formation_energy_eV_per_atom": -0.397, "energy_above_hull_meV_per_atom": 104, "cohesive_energy_eV_per_atom": 4.07, "band_gap_eV": 0.0, "states_at_fermi_level_per_eV_per_atom": 0.37, "unenhanced_sommerfeld_coefficient_mJ_per_K2_per_mol_of_atoms": 0.88, "density_g_per_cm3": 7.34, "volume_Å3_per_atom": 14.15, "magnetic_order": "ferromagnetic", "kind_of_order_is_decided_in_this_method": false, "net_moment_μB_per_formula_unit": 1.33, "dimensions_of_bonding": 3, "is_polar": false, "nearest_neighbours_Å": {"Ni–Ga": 2.43, "Co–Ga": 2.47, "Sc–Ga": 2.81}, "neighbours": {"Sc": "8 Ga (6 at 2.81 and 2 at 3.19 Å)", "Co": "8 Ga at 2.47 Å and 6 Ni at 2.88 Å", "Ni": "7 Ga (3 at 2.43, 3 at 2.46 and 1 at 2.59 Å) and 3 Co at 2.88 Å", "Ga1": "4 Ni (3 at 2.46 and 1 at 2.59 Å), 3 Co at 2.47 Å, 6 Ga (3 at 2.81 and 3 at 2.90 Å) and 1 Sc at 3.19 Å", "Ga2": "3 Ni at 2.43 Å, 1 Co at 2.47 Å, 3 Ga at 2.81 Å and 3 Sc at 2.81 Å"}, "shortest_distances_of_other_pairs_Å": {"Sc–Ni": 3.3}, "lowest_mixture_of_other_formulas": [{"formula": "ScNiGa2", "space_group": "Cmcm", "share_of_atoms": 0.455, "formation_energy_eV_per_atom": -0.686, "structure_is_from": "the Materials Project"}, {"formula": "Ni2Ga3", "space_group": "P-3m1", "share_of_atoms": 0.341, "formation_energy_eV_per_atom": -0.426, "structure_is_from": "the Materials Project"}, {"formula": "ScCo6Ga6", "space_group": "Immm", "share_of_atoms": 0.148, "formation_energy_eV_per_atom": -0.296, "structure_is_by_analogy": true}, {"formula": "Co", "share_of_atoms": 0.057}], "energy_above_that_mixture_meV_per_atom": 104}, "structure": {"cell": {"a": 4.009, "c": 24.402}, "sites": [["Sc", "3a", 0, 0, 0], ["Co", "3b", 0, 0, 0.5], ["Ni", "6c", 0, 0, 0.2367], ["Ga", "6c", 0, 0, 0.1308], ["Ga", "6c", 0, 0, 0.399]], "relaxed_in": "r²SCAN", "before_relaxation": {"source": "a calculated one from the Alexandria database", "space_group": "R-3m", "cell": {"a": 4.045, "c": 24.59}, "sites": [["Sc", "3a", 0, 0, 0], ["Co", "3b", 0, 0, 0.5], ["Ni", "6c", 0, 0, 0.2359], ["Ga", "6c", 0, 0, 0.1316], ["Ga", "6c", 0, 0, 0.398]]}}, "notes_on_the_results": {"notes": ["The formation energy is relative to hcp Sc (ferromagnetic in r²SCAN, unlike the real metal; the moments lower that metal by about 40 meV per Sc atom), ferromagnetic fcc Co (lower in r²SCAN than its usual form), ferromagnetic fcc Ni and α-Ga.", "The magnetic order is undecided, since the lowest states are too close to rank with confidence."]}, "run_times": {"relaxation_and_ground_state": ["The learned potential PET-OMat, first guess at the structure, which DFT may not use (8 atoms): 9 s on 4 vCPUs (AMD EPYC).", "r²SCAN single point, 5 runs (8 atoms): from 13 s (400 k-points, light settings) to 34 s (800 k-points, spin-polarised) on 4 vCPUs (Intel Xeon), summing to 1.8 min.", "r²SCAN single point, 11 runs (spin-polarised): from 9 s (8 atoms, 1,024 k-points) to 3.7 min (32 atoms, 400 k-points, light settings) on 16 vCPUs, summing to 12 min.", "r²SCAN relaxation, 4 runs (spin-polarised): from 15 s (8 atoms, 392 k-points, 5 steps) to 68 s (32 atoms, 100 k-points, 5 steps) on 16 vCPUs, summing to 2.4 min.", "r²SCAN single point with band energies (8 atoms, 1,024 k-points, bands at 213 k-points, spin-polarised): 26 s on 16 vCPUs (Intel Xeon).", "Together these used 4.0 vCPU-hours."]}}